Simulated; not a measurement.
{"formula": "BaPt2Au", "space_group": "R-3m", "property": "orbital make-up of the electronic states", "method": {"name": "r²SCAN, with Löwdin's projections of the states", "program": "our DFT code", "known_error": "In our tests on 61 crystals, our DFT code and VASP agreed within 0.05 eV on a centre and 1 point on a share nine times in ten, but another choice of orbitals often changes a share by 10 to 60% of itself, and typically moves a centre by 0.1 eV, or by 0.3 for an early metal's d and 0.7 for a metal's p."}, "notes": ["Our DFT code projects the states on free atoms' orbitals, made orthogonal by Löwdin's method, and our own script averages over energy, so counts and shares are approximate.", "A shell's centre is the mean energy of the middle 80% of its filled states, over all its element's atoms, and its marks are the means around their 10% and 90% points. Its count includes its share of the bonds, so a formally empty shell has one too.", "Energies are from the Fermi level, and states are counted down to −12 eV, or −17 for Ba 5p. A shell may have gaps between its marks, so its centre is a mean and needn't be a level. Weight in a distant band can pull a mark far out, and the centre too.", "Densities of states are of both spins, and are converged to about 5%, except beside narrow peaks and in dips. Those at the Fermi level are averaged over about 0.1 eV, so beside a steep edge they take in its tail.", "The rest of the states lies in shells that aren't named, such as most elements' outer s, or in no orbital, as between the atoms. Most metals' empty p shells aren't projected on, so their neighbours' counts and shares take in part of that weight.", "The empty d shell of Ba is projected on for the shares, and not for the counts.", "The d shell of Ba is wide enough to take in part of the neighbours' states, so its weight at the Fermi level can be too high.", "These states are calculated without spin–orbit coupling, which would split Au 5d, Ba 5p and Pt 5d."], "values": {"filled_shells": {"Ba 5p": {"electrons_per_atom": 6.0, "centre_eV": -13.82, "lower_mark_eV": -13.9, "upper_mark_eV": -13.5}, "Pt 5d": {"electrons_per_atom": 9.2, "centre_eV": -2.89, "lower_mark_eV": -5.4, "upper_mark_eV": -1.1}, "Au 5d": {"electrons_per_atom": 9.7, "centre_eV": -4.59, "lower_mark_eV": -6.3, "upper_mark_eV": -2.3}}, "states_at_the_fermi_level_per_eV_per_atom": 0.52, "mean_states_per_eV_per_atom_in_ranges_from_the_fermi_level": {"−1.5 to 0 eV": 0.66, "−0.3 to 0 eV": 0.44, "0 to 0.3 eV": 0.4, "0 to 1.5 eV": 0.45}, "shares_at_the_fermi_level_percent": {"Pt 5d": 57, "Au 5d": 12, "Ba 5d": 9, "the rest": 23}, "states_at_the_fermi_level_per_eV_per_atom_of_its_element": {"Ba 5d": 0.18, "Pt 5d": 0.59, "Au 5d": 0.24}}, "structure": {"cell": {"a": 4.664, "c": 16.206}, "sites": [["Ba", "3a", 0, 0, 0], ["Pt", "6c", 0, 0, 0.1818], ["Au", "3b", 0, 0, 0.5]], "relaxed_in": "r²SCAN", "starting_structure": "a calculated one from the Alexandria database"}, "ground_state": {"method": "r²SCAN", "program": "our DFT code", "energy_above_hull_meV_per_atom": 71, "magnetic_order": "none"}, "notes_on_the_results": {"notes": ["Within 1.5 eV of the Fermi level the density of states, per eV and atom and averaged over about 0.1 eV, is highest (1.43) at −1.25 eV. Within 1.5 eV of the Fermi level it is lowest (0.35) at +0.30 eV."]}, "run_times": {"this_property": ["Our DFT code, r²SCAN single point with density of states, 2 runs (4 atoms, 9×9×9 k-mesh, 17×17×17 k-mesh for the density of states): 52 to 63 s each on 4 vCPUs (Intel Xeon).", "Of these, the runs added for the analysis of the shells (methods run: r²SCAN) used 4.2 vCPU-minutes.", "Of these, the runs added for the analysis of the Fermi level (methods run: r²SCAN) used 3.5 vCPU-minutes.", "A calculation may also rest on runs that weren't added for it."]}}